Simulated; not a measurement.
{"material": "amorphous Zr₄₁Si₃₃Hf₂₆ oxide", "nominal_atomic_percent": {"Hf": 8.67, "O": 66.67, "Si": 11.0, "Zr": 13.67}, "how_its_cells_were_made": "The learned potential PET-MAD-S 1.6 cooled 6 melts of about 100 atoms (starting temperature 4100 to 4400 K) at 90 to 97 K/ps, with its pressure corrected to DFT's, to 45% of their starting temperature, and then to 300 K in a few ps. VASP, in r²SCAN+rVV10 without spin, then relaxed each glass's atoms and volume at 0 K. Springs kept the hot anions from pairing. So fast a quench leaves more disorder than a real glass has, and the composition may really crystallise or unmix.", "cell": "Number 6 of 6. One cell's values scatter about the glass's.", "atoms_in_the_cell": {"Hf": 8, "O": 66, "Si": 11, "Zr": 14}, "structure": {"method": "A learned potential's quench, last relaxed in r²SCAN+rVV10 by our DFT code.", "cubic_cell_side_angstrom": 11.084, "positions_angstrom": {"Hf": [[5.13, 1.16, 8.63], [0.77, 0.22, 5.47], [9.99, 6.31, 8.82], [0.5, 6.38, 5.47], [7.37, 3.93, 7.76], [10.26, 8.59, 3.65], [10.94, 3.56, 6.62], [4.49, 4.15, 9.97]], "O": [[3.47, 0.19, 9.51], [10.93, 4.61, 4.66], [3.82, 3.62, 5.98], [0.86, 6.42, 9.41], [8.65, 10.14, 0.37], [4.57, 7.49, 9.71], [7.72, 7.08, 0.06], [4.58, 10.01, 0.84], [6.87, 7.95, 8.25], [2.81, 2.09, 0.85], [10.1, 6.35, 11.07], [2.8, 5.11, 10.11], [1.5, 7.5, 6.96], [8.81, 2.81, 3.59], [0.09, 2.11, 5.19], [3.08, 8.91, 8.21], [1.54, 4.71, 6.68], [5.43, 5.55, 0.18], [0.63, 1.59, 2.44], [6.96, 3.77, 5.85], [2.79, 5.88, 4.83], [0.2, 0.42, 9.36], [9.56, 1.66, 0.23], [5.01, 0.94, 6.78], [0.35, 10.23, 3.99], [9.85, 8.47, 9.23], [3.13, 0.38, 2.61], [10.4, 4.42, 1.7], [5.2, 2.86, 0.29], [2.69, 1.11, 5.52], [7.04, 1.14, 0.18], [2.68, 3.0, 3.63], [10.29, 4.4, 9.6], [2.7, 9.63, 5.64], [8.72, 0.51, 9.24], [6.56, 2.49, 8.82], [5.52, 9.37, 6.35], [5.83, 10.25, 8.86], [2.6, 8.96, 2.19], [9.21, 3.01, 7.66], [1.8, 5.71, 1.51], [7.96, 9.95, 7.08], [0.83, 10.07, 7.22], [5.71, 4.94, 8.67], [8.09, 5.6, 8.72], [7.43, 0.73, 5.27], [10.3, 5.56, 7.02], [3.71, 5.9, 7.38], [0.09, 8.82, 1.3], [0.93, 7.34, 3.69], [0.77, 2.43, 8.03], [4.86, 9.88, 3.56], [10.15, 7.71, 5.38], [9.19, 7.44, 2.26], [0.86, 2.91, 10.63], [6.91, 5.62, 2.39], [7.77, 3.83, 0.43], [4.58, 7.14, 2.22], [4.84, 1.87, 4.27], [9.89, 0.06, 6.33], [4.39, 4.65, 2.41], [2.27, 8.62, 10.69], [8.71, 9.73, 4.35], [3.65, 2.62, 8.93], [6.37, 2.47, 2.37], [1.56, 10.91, 0.64]], "Si": [[2.06, 9.02, 6.98], [1.89, 1.02, 1.69], [3.43, 2.44, 4.95], [5.41, 5.81, 1.81], [8.5, 0.54, 10.88], [3.06, 5.03, 6.2], [8.47, 10.64, 5.63], [1.56, 9.28, 0.89], [6.77, 2.63, 0.77], [6.51, 9.36, 7.62], [3.91, 10.0, 2.3]], "Zr": [[4.44, 10.68, 5.36], [0.74, 4.99, 11.03], [1.94, 1.59, 9.59], [10.7, 3.14, 3.28], [10.16, 2.4, 9.51], [2.72, 6.84, 8.83], [9.39, 8.3, 0.38], [10.04, 10.29, 8.32], [6.48, 6.6, 9.64], [4.22, 2.68, 2.27], [4.12, 9.44, 10.06], [7.06, 2.46, 4.4], [2.71, 6.65, 2.9], [8.65, 5.5, 1.36]]}}, "density": {"method": "The volume that VASP's r²SCAN+rVV10 gave after the learned potential's quench.", "known_error": "It was 4% from the measured density (root mean square) in 45 oxide glasses and dense films.", "g_per_cm3": 4.96}, "thermal_conductivity": {"method": "Calculated by the harmonic theory of Allen and Feldman, in r²SCAN+rVV10 without spin, by our plane-wave PAW DFT code. That relaxed the cell's atoms again at its volume, to 0.003 eV/Å, and found its force constants by perturbation theory, at 500 eV and Γ. They were interpolated to 4×4×4 wavevectors, with the long-ranged forces of the Born charges. A mode's diffusivity sums its couplings to the others by the heat flux, and we gave that sum's delta function a Gaussian's standard deviation of 1.2 meV, which is four spacings of the lower half of the modes. The modes have Bose–Einstein statistics, and the structure is frozen at every temperature. Anharmonicity, the long free paths of sound waves, any electrons' heat and a film's interfaces are left out.", "known_error": "It usually reads low, and it failed its check on films. For about 55 bulk oxide glasses at room temperature, it gave a median 0.8 of the measured value, and 0.65 to 1.1 for eight in ten. About a quarter of those were measured as diffusivities, which we multiplied by our own heat capacities. For 19 oxide and nitride films the median was 0.8 too, but that range was 0.5 to 1.6, and it predicted the changes between one laboratory's films no better than assuming none. In–Zn and In–Ga–Zn oxides read 0.45 to 0.75, and no oxide of Hf or Zr could be checked. Other temperatures are nearly unchecked, and the cold values can be much lower still, as Si₃N₄'s was at 100 K.", "at_300_k_w_per_m_k": 0.72, "along_x_y_and_z_at_300_k_w_per_m_k": [0.716, 0.757, 0.687], "by_temperature_w_per_m_k": {"100 K": 0.367, "150 K": 0.502, "200 K": 0.599, "250 K": 0.668, "300 K": 0.72, "400 K": 0.788, "500 K": 0.829, "600 K": 0.855}}, "dielectric_response": {"method": "Perturbation theory in r²SCAN+rVV10 by our DFT code, on a shifted 2×2×2 mesh, with the ions' part from the harmonic modes at Γ. One soft mode can dominate that part in a cell.", "known_error": "These weren't themselves checked against measurements. In 356 oxide cells both constants were a median 2% above those of a method in VASP, whose static constant erred by about 25% against measured oxides. That one was 1.6 to 1.8 times too high for five of nine films with much La or Zr, and only 0.4 to 0.6 of the four highest measured constants, those of Nb₂O₅, SrTa₂O₆, LaLuO₃ and a bismuth borate.", "electronic_dielectric_constant": 3.49, "static_dielectric_constant": 11.5, "mean_born_charges_e": {"Hf": 4.7, "O": -2.19, "Si": 3.48, "Zr": 4.9}}, "run_times": ["r²SCAN+rVV10 relaxation, perturbation theory with a field and Allen–Feldman sums in our DFT code (99 atoms): 614 s on 16 vCPUs (AMD EPYC)."]}